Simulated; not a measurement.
{"formula": "V5WRu6", "space_group": "P2/m", "property": "magnetic ground state among collinear orders", "method": {"name": "r²SCAN", "program": "dft", "known_error": "On metals of V to Ni other than oxides and halides in our tests, it told rightly whether a magnet has a net moment or is an antiferromagnet in 82 of 96, made strong magnets' net moments 14% too large on average, and gave moments to 13 of 22 that have no magnetic order. Its competing phases and elements may have used any of our builds. Put on one zero, their energies agreed within 0.13 meV per atom in nine of ten, but about one magnetic run in fifty ended in another state."}, "notes": ["The moments are spins alone, and a site's is that within a sphere whose radius is about 0.4 of its atom's shortest bond.", "A label such as V1 counts that element's sites, in the structure's order.", "The values with spin–orbit coupling rest on a further run, with no atom moved and the spins started along c. All the others leave it out.", "Plain r²SCAN's moments in the antiferromagnetic metals that we tested were about right where the measured ones are large, but 1 to 2 μB too high where those are about 2 μB or less. Plain r²SCAN also gives moments, small or large, to many metals that have no magnetic order."], "caution": "Some of these results are doubtful; see the notes after them.", "values": {"magnetic_order": "antiferromagnetic", "kind_of_order_is_decided_in_this_method": true, "net_moment_μB_per_formula_unit": 0.0, "site_moments_μB": {"V1": [1.01, -1.01], "V2": [0.15, -0.15]}, "with_spin_orbit": {"sizes_of_spin_moments_μB": {"V": {"from": 0.0, "to": 1.01}}}, "without_it_on_the_same_k_points": {"sizes_of_spin_moments_μB": {"V": {"from": 0.0, "to": 1.02}}}, "list_of_orders": [{"order": "the ground state's order (spins opposed in none of the V1–V1 pairs at 4.39 Å, all at 5.82 Å and none at 6.56 Å)", "energy_meV_per_magnetic_atom": -4.2}, {"order": "spins opposed in all of the V1–V1 pairs at 4.39 Å, none at 5.82 Å and none at 6.56 Å", "energy_meV_per_magnetic_atom": -3.9}, {"order": "spins opposed in all of the V1–V1 pairs at 4.39 Å, all at 5.82 Å and all at 6.56 Å", "energy_meV_per_magnetic_atom": -2.3}, {"order": "spins opposed in all of the V1–V1 pairs at 4.39 Å, all at 5.82 Å and none at 6.56 Å", "energy_meV_per_magnetic_atom": -0.7}, {"order": "parallel spins", "energy_meV_per_magnetic_atom": 0}]}, "structure": {"cell": {"a": 4.396, "b": 5.819, "c": 6.554, "beta": 102.17}, "sites": [["V", "1a", 0, 0, 0], ["V", "2m", 0.301, 0, 0.6758], ["V", "2n", 0.2942, 0.5, 0.6806], ["W", "1b", 0, 0.5, 0], ["Ru", "2j", 0.5, 0.2445, 0], ["Ru", "4o", 0.2114, 0.248, 0.3508]], "relaxed_in": "r²SCAN", "starting_structure": "a calculated one from the Alexandria database"}, "ground_state": {"method": "r²SCAN", "program": "dft", "energy_above_hull_meV_per_atom": 80}, "notes_on_the_results": {"notes": ["By their coarse meshes of k-points, the list's energies can be several meV off.", "Spins are parallel out to 4.40 Å, and opposed in all of the V1–V1 pairs at 5.82 Å and in none at 6.55 Å. The spins form alternating (010) layers, 5.8 Å apart.", "This is the lowest state found from nine collinear starts. The list's distances and energies, per magnetic atom, are from rougher runs with fewer k-points, on the structure relaxed from parallel spins. With the two compared states relaxed and with the full k-points, this state lies 4.0 meV per magnetic atom below parallel spins. The list leaves out further states, from +0.9 up. The atoms that count as magnetic here are 1/5 of the V."]}}